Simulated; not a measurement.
{"formula": "Fe3Pd3Pt2", "space_group": "Cmmm", "property": "electric field gradients and quadrupole couplings", "method": {"name": "r²SCAN", "program": "our DFT code", "known_error": "These runs use our DFT code's usual PAW data, as the ground state did."}, "notes": ["The gradients are for atoms at rest. Vzz is the tensor's principal value of largest size. A coupling is the size of eQVzz/h, for the isotope's tabulated quadrupole moment Q (Stone, IAEA, INDC(NDS)-0833, 2021). A site's number counts its element's sites in the structure's order.", "Spin–orbit coupling is left out, which can move the gradients at and beside Pt. In our tests it moved some heavy elements' by next to nothing, and Bi's in Bi₂Se₃ by over half.", "We haven't compared a gradient at Pt with measurement, so the known error doesn't cover it.", "The gradients are those of the magnetic state, whose order, uneven filling of the orbitals or slight distortion can give a site a gradient or an asymmetry that the structure's symmetry forbids. Where it makes a site's atoms differ, the largest is given. An NQR line leaves out the hyperfine field of that order, which would split it.", "The remaining notes are on the crystal's structure and ground state.", "r²SCAN puts the magnetic metals Cr, Fe and Co too low in energy beside many of their compounds, so one that has been made can seem unstable, most of all where that element is among its competing phases.", "r²SCAN can give a metal moments that are too large, or that the real one lacks, and can choose the wrong order."], "caution": "Some of these results are doubtful; see the notes after them.", "values": {"sites": {"Fe1": {"Vzz_1e21_V_per_m2": 5.55, "asymmetry": 0.12}, "Fe2": {"Vzz_1e21_V_per_m2": -1.77, "asymmetry": 0.98}, "Pd1": {"Vzz_1e21_V_per_m2": 3.64, "asymmetry": 0.9, "isotope": "105Pd", "quadrupole_coupling_size_MHz": 58.0, "highest_NQR_line_MHz": 15.6}, "Pd2": {"Vzz_1e21_V_per_m2": 3.72, "asymmetry": 0.46, "isotope": "105Pd", "quadrupole_coupling_size_MHz": 59.4, "highest_NQR_line_MHz": 17.1}, "Pt": {"Vzz_1e21_V_per_m2": -5.28, "asymmetry": 0.84, "Vzz_axis": "at 82° to its shortest bond (to Fe)"}}}, "structure": {"cell": {"a": 7.557, "b": 7.881, "c": 3.808}, "sites": [["Fe", "2a", 0, 0, 0], ["Fe", "4j", 0, 0.2534, 0.5], ["Pd", "2b", 0.5, 0, 0], ["Pd", "4h", 0.2373, 0, 0.5], ["Pt", "4e", 0.25, 0.25, 0]], "relaxed_in": "r²SCAN", "starting_structure": "a calculated one from the Open Quantum Materials Database"}, "ground_state": {"method": "r²SCAN", "program": "our DFT code", "energy_above_hull_meV_per_atom": 25, "magnetic_order": "ferromagnetic"}, "notes_on_the_results": {"notes": ["By Löwdin's projections in our DFT code, Pt's d orbitals hold 9.09 electrons, and dxy + dx²−y² − (dxz + dyz)/2 − dz² is +0.02, with z along the axis of Vzz. These counts move charge from anions to cations, so they compare only between sites with like neighbours, and to about 0.03 electron. A positive imbalance makes Vzz more positive, but uneven p orbitals, which aren't counted, often outweigh it.", "The gradient at Pd1, Pd2 and Pt is what is left of large parts that cancel. In our repeats of gradients over 0.3 × 10²¹ V/m² that passed our other checks, our DFT code's and VASP's sizes differed by over a quarter at 3 of 36 sites of Pd.", "At Fe1, Fe2, Pd1 and Pd2, a coarser mesh of k-points may change the gradient by up to a quarter, or by 0.04 × 10²¹ V/m² where it is small.", "Where the asymmetry is near 1, Vzz's sign and axis say little."]}, "run_times": {"this_property": ["Our DFT code, r²SCAN single point with electric field gradients (8 atoms, 3,388 k-points, spin-polarised): 2.3 min on 16 vCPUs (Intel Xeon).", "Our DFT code, r²SCAN single point with electric field gradients on a coarser k-mesh as a check (8 atoms, 1,620 k-points, spin-polarised): 94 s on 16 vCPUs (Intel Xeon).", "Our DFT code, r²SCAN single point (8 atoms, 800 k-points, spin-polarised): 46 s on 16 vCPUs (AMD EPYC).", "Together these used 74 vCPU-minutes."]}}